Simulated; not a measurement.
{"formula": "Ag2CdGeTe3Se", "space_group": "Cm", "property": "point defect", "of": {"defect": "Cd vacancy"}, "method": {"name": "HSE06 supercell at one k-point, with the atoms held where r²SCAN+rVV10 left them after a search in PBEsol, and corrected for its size", "program": "VASP 6.6.1, with our DFT code for the band gap and the permittivities, and pydefect 0.10.1 for the correction", "known_error": "This sort of defect wasn't checked systematically, but donors' levels deeper than 0.1 eV were 0.3 eV from measured ones on average, and anion vacancies' 0.5 eV."}, "notes": ["At a charge of 0 or above, the vacancy's holes can bond the anions around it in many ways. So further starting structures brought those anions together, or moved one towards the empty site. The most promising new structures, if any, were also relaxed in r²SCAN+rVV10, and count where it finds them clearly lower. A still lower one isn't ruled out.", "The remaining notes are on the crystal's structure and ground state.", "The ground state's two gaps alone don't show whether spin–orbit coupling has inverted the bands.", "r²SCAN+rVV10 puts Cu's and Ag's filled d levels too high, so such a compound's gap is typically 0.6 to 1.1 eV too narrow, and can close.", "With spin–orbit coupling a gap in r²SCAN+rVV10 is usually too narrow, unless the bands are inverted, so it needn't be nearer the real one than the gap without."], "caution": "Some of these results are doubtful; see the notes after them.", "structure": {"cell": {"a": 8.714, "b": 8.848, "c": 7.561, "beta": 124.39}, "sites": [["Ag", "4b", 0, 0.2339, 0], ["Cd", "2a", 0.5094, 0, 0.4776], ["Ge", "2a", 0.0196, 0, 0.4802], ["Te", "2a", 0.6554, 0, 0.2217], ["Te", "4b", 0.1229, 0.234, 0.7317], ["Se", "2a", 0.1312, 0, 0.2537]], "relaxed_in": "r²SCAN+rVV10", "starting_structure": "a calculated one from the Open Quantum Materials Database"}, "values": {"host_band_gap_eV": 0.64}, "ground_state": {"method": "r²SCAN+rVV10", "program": "our DFT code", "energy_above_hull_meV_per_atom": 27, "magnetic_order": "none"}, "notes_on_the_results": {"notes": ["Charges from +2 to −2 were calculated, in a supercell of 48 atoms whose images lie 11.6 Å apart. There, at one mean-value k-point, away from Γ, VASP relaxed 35 defect structures with PBEsol, and then, with r²SCAN+rVV10, the best at each charge that the defect held. A relaxation stops, often at its first step in the second functional, once it is predicted to gain under 4 meV more in the first or 8 meV in the second, and that gain is counted. One that runs out of steps may have up to 50 meV left. The size correction (after Kumagai and Oba) uses a static permittivity of 11.3 to 12.0 by axis, from our DFT code's perturbation theory with r²SCAN. That functional gives this crystal a direct gap of only 0.30 eV, so the permittivity is a rough one, from a coarse k-mesh that avoids the points of high symmetry.", "VASP then ran HSE06 on four of the defect's structures and on the perfect cell, with the atoms held. Those are the states that were stable in r²SCAN or might become so, and the hybrid hasn't tested any other charge. The valence-band top is the perfect cell's highest level, moved by r²SCAN's step from its k-point to the true top, and the gap of 0.6 eV is HSE06's by our DFT code. These values leave out spin–orbit coupling, which narrows the ground state's gap by 0.11 eV.", "A carrier that is widely spread in r²SCAN isn't shown to be localised in the hybrid. In so small a cell its exchange with itself and the size correction then make its level too deep, so that isn't settled. In our tests such acceptors came out 0.15 to 0.35 eV deeper than measured.", "As the Fermi level rises through the gap, the defect's charge goes from 0 to −1, then −2. (0/−1) isn't settled, and came out 0.18 eV above the valence-band top and 0.46 eV below the conduction-band bottom. (−1/−2) isn't settled, and came out 0.32 eV above the valence-band top and 0.32 eV below the conduction-band bottom. No positive state was found to be stable in the gap (though the crossing (+1/0) lies only 0.08 eV inside the valence band).", "Counting from the valence-band top, the study from r²SCAN+rVV10's energies, in the same gap, has (0/−1) at 0.13 eV; (−1/−2) at 0.17 eV.", "At a charge of −2, its nearest Se (at first 2.72 Å away) moves about 0.1 Å inwards, and its 3 nearest Te (at first 2.84 Å away) move about 0.3 Å inwards. At a charge of −1, with one unpaired electron and 52% of the atoms' spin on five Te, its nearest Se (at first 2.72 Å away) moves about 0.15 Å inwards, and its 3 nearest Te (at first 2.84 Å away) move about 0.35 Å inwards. At a charge of 0, its nearest Se (at first 2.72 Å away) moves about 0.1 Å inwards, and its 3 nearest Te (at first 2.84 Å away) move by 0.3 to 0.8 Å inwards, and two Te have formed a bond of 2.82 Å."]}, "run_times": {"this_property": ["Our DFT code, r²SCAN single point, 2 runs (8 atoms): 9 s (36 k-points) and 26 s (180 k-points) on 4 vCPUs (AMD EPYC).", "Our DFT code, r²SCAN single point with band energies (8 atoms, 100 k-points, bands at 147 k-points): 17 s on 16 vCPUs (AMD EPYC).", "Our DFT code, r²SCAN single point with band energies, 3 runs (8 atoms): from 18 s (75 k-points, bands at 4 k-points) to 22 s (100 k-points, bands at 30 k-points) on 4 vCPUs (AMD EPYC), summing to 59 s.", "Our DFT code, HSE06 single point with band energies, 2 runs (8 atoms, 75 k-points): 2.5 min (bands at 3 k-points) and 5.2 min (bands at 5 k-points) on 16 vCPUs (AMD EPYC).", "Our DFT code, HSE06 single point (8 atoms, 75 k-points): 2.1 min on 16 vCPUs (AMD EPYC).", "Our DFT code, r²SCAN DFPT permittivity and Born charges with their ground state (8 atoms, 32 k-points): 3.3 min on 16 vCPUs (AMD EPYC).", "Our DFT code, r²SCAN DFPT Γ-point phonons with their ground state (8 atoms, 32 k-points): 12 min on 16 vCPUs (AMD EPYC).", "pydefect, finite-size charge corrections, 30 runs: 2 to 3 s each on 4 vCPUs, summing to 76 s.", "Its runs, timed or not, include those on the perfect crystal, and the semilocal search for the defect's structures."]}}